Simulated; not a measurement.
{"formula": "Y3ScO6", "space_group": "Cmc2_1", "property": "point defect", "of": {"defect": "Zr on Y's site", "site": ["Y", "8b", 0.1998, 0.3874, 0.053]}, "method": {"name": "r²SCAN supercell at one k-point, searched from several starting structures in PBEsol, corrected for its size, and set against HSE06's band edges", "program": "VASP 6.6.1, with our DFT code for the band edges and the permittivity, and pydefect 0.10.1 for the correction"}, "notes": ["Charges from +1 to −1 were calculated, in a supercell of 80 atoms whose images lie 10.5 Å apart. There, at one mean-value k-point, away from Γ, VASP relaxed twelve defect structures with PBEsol, and then, with r²SCAN, the best at each charge that the defect held. A relaxation stops, often at its first step in the second functional, once it is predicted to gain under 4 meV more in the first or 8 meV in the second, and that gain is counted. One that runs out of steps may have up to 50 meV left. The size correction (after Kumagai and Oba) uses a static permittivity of 14.4 to 17.9 by axis. Of two sites it is on the one that is lowest at a charge of +1, by 0.12 eV in PBEsol. Its other charges were started only there, and on another site its levels may differ.", "Where Zr has a partly filled d or f shell, its levels are less sure, since r²SCAN misplaces such a shell.", "Each charge's spin was chosen at a k-point that splits degenerate levels, and in PBEsol unless another came close there, so a higher one may be the true one. Only the nearest neighbours are listed, so longer bonds may be left out. HSE06 often makes so wide a gap too narrow, by a few tenths of an eV or, in the widest, by over 2 eV, so levels may lie further from one edge or both than is given, and one just inside the true gap may be missed. The edges' error also passes into the formation energies of charged states, and of those with a shallow or localised carrier.", "The remaining notes are on the crystal's structure and ground state.", "The gap in r²SCAN is typically 20 to 30% too narrow, by our tests."], "caution": "Some of these results are doubtful; see the notes after them.", "structure": {"cell": {"a": 8.909, "b": 10.938, "c": 5.533}, "sites": [["Y", "4a", 0, 0.1028, 0], ["Y", "8b", 0.1998, 0.3874, 0.053], ["Sc", "4a", 0, 0.3388, 0.57], ["O", "4a", 0, 0.2775, 0.2254], ["O", "4a", 0, 0.4825, 0.8346], ["O", "8b", 0.1557, 0.2477, 0.7494], ["O", "8b", 0.1608, 0.0147, 0.2743]], "relaxed_in": "r²SCAN", "starting_structure": "a calculated one from the Alexandria database"}, "values": {"host_band_gap_eV": 5.39, "stable_charges": [1, 0, -1], "transition_levels": [{"charges": "+1/0", "above_valence_band_eV": 4.5, "below_conduction_band_eV": 0.89, "kind": "electron localised at the defect"}, {"charges": "0/-1", "above_valence_band_eV": null, "below_conduction_band_eV": null}], "formation_energy_with_fermi_level_at_valence_band_top_eV": {"+1": -3.97, "0": 0.53, "-1": 5.81}, "formation_energy_with_fermi_level_in_mid_gap_eV": -1.28, "growth_for_these_energies": {"favours_the_defect": "most", "chemical_potentials_from_elements_at_0_K_eV": {"Zr": -0.18, "Y": -1.23}, "in_equilibrium_with": ["the phases into which the crystal would decompose, in its place", "solid Y₂O₃ from the Materials Project", "solid ZrO (structure by analogy)", "solid Y₄Zr₃O₁₂ from the Materials Project"]}, "unpaired_electrons": {"+1": 0, "0": 1, "-1": 0}, "capture_of_a_carrier": {"charge_before": 0, "captures": "hole", "zero_phonon_line_eV": 4.5, "relaxation_energy_eV": 0.91, "mean_phonon_energy_meV": 60, "huang_rhys_factor": 15.1, "classical_barrier_to_nonradiative_capture_eV": 3.52, "emission_peak_if_radiative_eV": 3.59, "emission_width_at_300_K_eV": 0.61}}, "ground_state": {"method": "r²SCAN", "program": "our DFT code", "energy_above_hull_meV_per_atom": 66, "magnetic_order": "none"}, "notes_on_the_results": {"notes": ["Aligned by the mean electrostatic potential, HSE06's valence-band top lies 0.73 eV below r²SCAN's, and its conduction-band bottom 0.36 eV above r²SCAN's, whose gap is 4.30 eV with the supercell's settings. Unless it is said below, a deep level stays put while those edges move, so its depth changes by that edge's shift.", "At the level (+1/0) the electron is localised on a single Zr (one with 7 O neighbours). Its energy is taken from the orbital that it fills, in the distorted cell with that orbital empty, since r²SCAN would spread it out, and moves with the conduction-band bottom from r²SCAN to HSE06. The level (0/−1) isn't settled, since if the localised electron comes out too deep, it comes out too near the conduction band. The crossing (+1/−1) doesn't depend on that, and lies 4.89 eV above the valence-band top.", "At a charge of +1, it has 6 O at 2.08 to 2.20 Å, where Y had 6 O at 2.23 to 2.39 Å. At a charge of −1, it has 7 O at 2.16 to 2.59 Å, where Y had 7 O at 2.23 to 2.76 Å. At a charge of 0 the defect has the localised electron. 52% of its orbital is on one Zr, with 20% in all on two Sc nearby. The Zr's 7 bonds to O, of 2.08 to 2.94 Å, change by between −0.31 and +0.13 Å. The Zr moves 0.18 Å relative to those neighbours.", "These energies put the crystal 61 meV per atom above its competing phases of other formulas, so it is taken as level with them, which narrows the chemical potentials' range or fixes them.", "At a charge of 0 the defect can capture a hole from the valence-band top, which frees 4.50 eV. The atoms then move, by 3.2 amu^½ Å in mass-weighted distance, and give 0.91 eV to phonons, so the emission peaks at 3.59 eV. Of that relaxation, 0.34 eV is the correction for the cell's size, mostly for the ions' polarisation beyond it. The motion and its forces are only those within the cell. By the forces that set off that motion, the phonons' mean energy is 60 meV, and so the Huang–Rhys factor is 15. That makes the band 0.55 eV wide at half its height in the cold, and 0.61 eV at 300 K. The two states' parabolas cross 3.5 eV up, which is the classical barrier to capture without light. Any error in HSE06's gap passes into these energies. Stiff modes rule the phonons' mean energy, so the Huang–Rhys factor is a lower bound. This isn't the light of a transition within Zr's own d or f shells, which wasn't calculated. The hole is taken from its band's edge, though by this method it first traps itself in this crystal, by 0.55 eV, which would lower the zero-phonon line by as much. In our tests in GaN, this method's emission peaks were 0.15 to 0.9 eV too low.", "By this method an electron also traps itself in the perfect crystal, by 0.38 eV, so no more than the rest of its depth binds it to the defect.", "These numbers aren't settled, and are only for information. Counted from the valence-band top, the runs put the level (0/−1) at 5.28 eV.", "O₂ is taken as no richer than at 1000 K and 1 bar, and all else is at 0 K. With the Fermi level less than 3.97 eV above the valence-band top its energy is below zero, so it would form until it had pushed the Fermi level back. No growth is in equilibrium with so unstable a crystal. Its own atoms' chemical potentials are on average 0.06 eV higher than those that are used, and one element's may be many times that, which would shift the formation energies, but not the levels.", "The remaining notes are on the crystal's structure and ground state.", "The crystal lies 66 meV per atom above another structure of this formula, one built by analogy with a form of Ho₃ScO₆, in space group R-3."], "on_the_method": {"known_error": "Twenty donors' levels were 0.15 eV from measured ones on average, but the seven deeper than 0.1 eV were 0.4 off and the worst 1.4; formation energies were 0.5 eV off for Schottky and Frenkel pairs, nearly all in halides, and a like calculation of neutral oxygen vacancies was 0.8 eV off."}}, "run_times": {"this_property": ["Our DFT code, r²SCAN single point (20 atoms, 36 k-points): 12 s on 4 vCPUs (AMD EPYC).", "Our DFT code, HSE06 single point with band energies (20 atoms, 36 k-points, bands at 3 k-points): 87 s on 16 vCPUs (AMD EPYC).", "Our DFT code, r²SCAN single point with band energies (20 atoms, 64 k-points, bands at 4 k-points): 14 s on 4 vCPUs (AMD EPYC).", "Our DFT code, r²SCAN DFPT Γ-point phonons, permittivity and Born charges with their ground state (20 atoms, 36 k-points, further k-points of its own for the field's response): 52 s on 16 vCPUs (AMD EPYC).", "pydefect, finite-size charge corrections, 17 runs: 2 to 5 s each on 4 vCPUs, summing to 42 s.", "Its runs, timed or not, include those on the perfect crystal, and any on an element, but not those behind its hull of competing phases."]}}